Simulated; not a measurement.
{"material": "amorphous Zr₀.₆Hf₀.₄O₂ on Ge", "family": "amorphous insulators on silicon, germanium and other cubic channels", "design": {"channel": "Ge", "host": "Zr", "guest": "Hf", "share": 0.4, "nitrogen": 0}, "what": "one periodic stack of amorphous Zr₀.₆Hf₀.₄O₂ and Ge(001), with two interfaces", "formula": "Hf16Zr24Ge88O96", "method": "A stack is periodic, with two abrupt interfaces on Ge(001), and has no native oxide, interlayer, hydrogen or fixed charge. The insulator has just enough extra anions to take the electrons of the faces' cut bonds. The insulator was melted and quenched between the faces by the learned potential PET-MAD, with every mass set to 25 u, under restraints that keep the channel whole, its back bonds free of anions, the anions apart and the film unpolarised. Then r²SCAN relaxed it for up to about eight steps at one k-point, with the channel's inner planes held, and lined up the two sides by the potentials at their atoms. The insulator's edges are medians over 6 cells of the glass alone, which PET-MAD quenched and r²SCAN relaxed. They are from PBE0 with 1/ε∞ of exact exchange, in one snapshot of PET-MAD's zero-point and 300 K vibrations. The channel's edges are HSE06's at r²SCAN's lattice, with the valence edge raised as spin–orbit coupling raises r²SCAN's. The code is our DFT code, but for the channel's lattice and spin–orbit shift and the glass's ε∞, which are VASP's.", "check_against_measurements": {"summary": "This method failed its check, against internal photoemission from one group on 12 channels and photoemission from seven groups on silicon. Between channels, a change in the insulator's conduction edge over the channel's valence edge was 0.68 eV off (root mean square), where 0.5 was allowed and predicting no change gives 0.70. A change of insulator was 0.69 eV off for electrons, against 0.64, and 0.87 for holes, against 0.92. Without silica, both were about twice as far off as predicting no change. Against internal photoemission, the conduction edges of insulators other than silica lay 0.5 eV too low on silicon, on average, and 0.5 eV too high on germanium. Barriers for holes were 0.7 eV too high on average, and Al₂O₃'s and HfO₂'s on silicon 0.9 to 2.3 eV too high. Nine of the alloy channels weren't compared, SiGe among them. The channel's gap, which the barrier for electrons subtracts, is unchecked, as are the density, the permittivity and the bonds.", "properties": {}}, "caveats": ["The potential feels no long-range field, and it sets where the ions near the interface end up, and so the interface's dipole. Melting eight pairs again in r²SCAN moved their mean barriers by up to 0.7 eV, and the standard errors leave that out.", "A stack has a gap if r²SCAN gives it over 0.3 eV at its one k-point. The others are averaged in, and the mean is unsound if they are the majority.", "By our own rule, a cell is partly crystallised if its cations' strongest Bragg peak is over half a perfect crystal's. Glassy ones have 0.15 to 0.4 of it, and some lie between.", "The hybrid's gaps of these glasses can miss those of real films by about 2 eV either way. Silica's is 9.9 eV against a measured 8.9 (Afanas'ev and Stesmans, 2000)."], "this_stack": {"electron_barrier_ev": 2.431, "hole_barrier_ev": 2.583, "r2scan_gap_at_one_k_point_ev": 0.771}, "mean_of_all_stacks": {"electron_barrier_ev": 2.233, "hole_barrier_ev": 2.783, "percent_with_a_gap": 100.0}, "partly_crystallised": false, "strongest_bragg_peak_of_the_cations": 0.211, "mean_atom_of_the_channel_faces": {"bonds_to_insulator_anions": 2.062, "bonds_to_insulator_cations": 0.0, "bonds_along_the_face": 0.0, "share_with_under_four_bonds": 0.0}, "largest_force_left_ev_angstrom": 0.174, "quench_ps": 13.8, "structure_from_learned_potential": {"lattice_angstrom": [[11.361, 0.0, 0.0], [0.0, 11.361, 0.0], [0.0, 0.0, 31.145]], "sites_fractional": [["Ge", 0.0258, 0.0162, 0.4665], ["Ge", 0.2407, 0.2293, 0.457], ["Ge", 0.9743, 0.4809, 0.4577], ["Ge", 0.2824, 0.7677, 0.4617], ["Ge", 0.486, 0.9989, 0.4531], ["Ge", 0.7628, 0.2719, 0.4598], ["Ge", 0.5364, 0.5153, 0.459], ["Ge", 0.7321, 0.7353, 0.4602], ["Ge", 0.1249, 0.375, 0.4143], ["Ge", 0.371, 0.1248, 0.4064], ["Ge", 0.1301, 0.8758, 0.4165], ["Ge", 0.3845, 0.6215, 0.4152], ["Ge", 0.6357, 0.3807, 0.4089], ["Ge", 0.879, 0.122, 0.418], ["Ge", 0.627, 0.8745, 0.4127], ["Ge", 0.8697, 0.6265, 0.4125], ["Ge", 0.9995, 0.2482, 0.3679], ["Ge", 0.2451, 0.9959, 0.3646], ["Ge", 0.0022, 0.7518, 0.3688], ["Ge", 0.2518, 0.5012, 0.3684], ["Ge", 0.5029, 0.2543, 0.3656], ["Ge", 0.7534, 0.0018, 0.3684], ["Ge", 0.5001, 0.7507, 0.3665], ["Ge", 0.7548, 0.5042, 0.3635], ["Ge", 0.125, 0.125, 0.3192], ["Ge", 0.375, 0.375, 0.3192], ["Ge", 0.125, 0.625, 0.3192], ["Ge", 0.375, 0.875, 0.3192], ["Ge", 0.625, 0.125, 0.3192], ["Ge", 0.875, 0.375, 0.3192], ["Ge", 0.625, 0.625, 0.3192], ["Ge", 0.875, 0.875, 0.3192], ["Ge", 0.0, 0.0, 0.2736], ["Ge", 0.25, 0.25, 0.2736], ["Ge", 0.0, 0.5, 0.2736], ["Ge", 0.25, 0.75, 0.2736], ["Ge", 0.5, 0.0, 0.2736], ["Ge", 0.75, 0.25, 0.2736], ["Ge", 0.5, 0.5, 0.2736], ["Ge", 0.75, 0.75, 0.2736], ["Ge", 0.125, 0.375, 0.228], ["Ge", 0.375, 0.125, 0.228], ["Ge", 0.125, 0.875, 0.228], ["Ge", 0.375, 0.625, 0.228], ["Ge", 0.625, 0.375, 0.228], ["Ge", 0.875, 0.125, 0.228], ["Ge", 0.625, 0.875, 0.228], ["Ge", 0.875, 0.625, 0.228], ["Ge", 0.0, 0.25, 0.1824], ["Ge", 0.25, 0.0, 0.1824], ["Ge", 0.0, 0.75, 0.1824], ["Ge", 0.25, 0.5, 0.1824], ["Ge", 0.5, 0.25, 0.1824], ["Ge", 0.75, 0.0, 0.1824], ["Ge", 0.5, 0.75, 0.1824], ["Ge", 0.75, 0.5, 0.1824], ["Ge", 0.125, 0.125, 0.1368], ["Ge", 0.375, 0.375, 0.1368], ["Ge", 0.125, 0.625, 0.1368], ["Ge", 0.375, 0.875, 0.1368], ["Ge", 0.625, 0.125, 0.1368], ["Ge", 0.875, 0.375, 0.1368], ["Ge", 0.625, 0.625, 0.1368], ["Ge", 0.875, 0.875, 0.1368], ["Ge", 0.9919, 0.9986, 0.0894], ["Ge", 0.249, 0.2538, 0.0932], ["Ge", 0.9968, 0.5039, 0.0891], ["Ge", 0.2433, 0.7507, 0.09], ["Ge", 0.4936, 0.0072, 0.0926], ["Ge", 0.7478, 0.2533, 0.0877], ["Ge", 0.4999, 0.4986, 0.0885], ["Ge", 0.7547, 0.7501, 0.0913], ["Ge", 0.1187, 0.3672, 0.0476], ["Ge", 0.3746, 0.1376, 0.0473], ["Ge", 0.1108, 0.8668, 0.044], ["Ge", 0.3609, 0.6186, 0.0451], ["Ge", 0.6287, 0.3803, 0.0383], ["Ge", 0.8671, 0.1221, 0.0417], ["Ge", 0.6239, 0.8819, 0.0522], ["Ge", 0.8838, 0.6377, 0.0415], ["Ge", 0.0216, 0.2227, 0.0009], ["Ge", 0.2284, 0.0172, 0.0114], ["Ge", 0.9894, 0.7615, 0.9854], ["Ge", 0.2573, 0.4672, 0.0001], ["Ge", 0.4937, 0.255, 0.9946], ["Ge", 0.7103, 0.0189, 0.9997], ["Ge", 0.5097, 0.7416, 0.0123], ["Ge", 0.7449, 0.5359, 0.9937], ["O", 0.0284, 0.6586, 0.9424], ["Hf", 0.4476, 0.3426, 0.717], ["O", 0.55, 0.7326, 0.8067], ["O", 0.9985, 0.9593, 0.5167], ["O", 0.4681, 0.5235, 0.711], ["O", 0.7665, 0.1635, 0.622], ["Hf", 0.1868, 0.4374, 0.6369], ["Zr", 0.509, 0.2052, 0.8037], ["O", 0.4809, 0.781, 0.8831], ["O", 0.0863, 0.0961, 0.8591], ["O", 0.2667, 0.7431, 0.5168], ["O", 0.2212, 0.1167, 0.6209], ["O", 0.4764, 0.8848, 0.7537], ["O", 0.2582, 0.3116, 0.5942], ["Zr", 0.9609, 0.4479, 0.8212], ["O", 0.227, 0.9887, 0.8073], ["Hf", 0.2451, 0.9685, 0.6508], ["O", 0.6183, 0.2092, 0.8632], ["O", 0.986, 0.2888, 0.9524], ["O", 0.5428, 0.5588, 0.8905], ["O", 0.2672, 0.0277, 0.546], ["Hf", 0.8587, 0.0416, 0.6534], ["Zr", 0.1851, 0.1822, 0.5548], ["O", 0.0257, 0.2525, 0.5538], ["O", 0.4198, 0.0248, 0.9053], ["O", 0.4324, 0.7425, 0.6785], ["O", 0.6099, 0.3127, 0.757], ["O", 0.616, 0.6336, 0.9898], ["O", 0.6637, 0.9819, 0.8674], ["O", 0.5003, 0.0853, 0.4992], ["O", 0.8099, 0.8181, 0.4964], ["O", 0.9638, 0.8276, 0.8769], ["O", 0.0897, 0.5867, 0.6676], ["O", 0.0456, 0.7445, 0.576], ["Hf", 0.5754, 0.0922, 0.913], ["O", 0.8173, 0.6229, 0.6648], ["Hf", 0.7748, 0.7713, 0.7075], ["O", 0.6415, 0.6791, 0.7267], ["O", 0.2111, 0.0145, 0.7137], ["O", 0.1215, 0.1087, 0.9854], ["Zr", 0.5068, 0.2522, 0.5217], ["O", 0.7807, 0.1282, 0.7104], ["Zr", 0.9079, 0.8332, 0.5539], ["O", 0.7938, 0.3773, 0.6799], ["O", 0.8843, 0.9372, 0.6037], ["O", 0.0176, 0.5229, 0.509], ["O", 0.278, 0.8361, 0.6069], ["O", 0.2143, 0.2109, 0.9115], ["Zr", 0.476, 0.6971, 0.7424], ["O", 0.3579, 0.2424, 0.848], ["O", 0.1016, 0.3538, 0.8541], ["O", 0.8657, 0.1121, 0.9002], ["O", 0.0489, 0.5898, 0.8593], ["O", 0.3095, 0.4755, 0.8687], ["Zr", 0.5291, 0.86, 0.639], ["O", 0.2283, 0.7732, 0.745], ["O", 0.6047, 0.1308, 0.982], ["Hf", 0.7839, 0.1584, 0.8428], ["Hf", 0.8354, 0.0214, 0.7597], ["Hf", 0.5943, 0.9126, 0.8078], ["O", 0.504, 0.8931, 0.5774], ["O", 0.891, 0.8585, 0.9604], ["Hf", 0.0219, 0.2311, 0.8931], ["O", 0.3126, 0.9322, 0.9774], ["O", 0.5425, 0.2568, 0.6703], ["Zr", 0.1305, 0.2028, 0.7084], ["Zr", 0.3309, 0.3354, 0.9122], ["O", 0.6901, 0.8809, 0.6648], ["Zr", 0.6836, 0.3107, 0.6306], ["Hf", 0.2374, 0.3601, 0.8083], ["Zr", 0.3527, 0.8827, 0.5468], ["O", 0.7961, 0.4262, 0.5888], ["O", 0.3711, 0.4023, 0.6548], ["Hf", 0.7742, 0.2922, 0.7367], ["O", 0.8723, 0.3718, 0.4822], ["Zr", 0.3439, 0.8482, 0.9223], ["O", 0.2124, 0.9206, 0.8881], ["Hf", 0.3828, 0.222, 0.6326], ["Zr", 0.0497, 0.9356, 0.8311], ["Zr", 0.9509, 0.4086, 0.5536], ["Zr", 0.895, 0.6557, 0.8906], ["Zr", 0.1918, 0.6648, 0.7955], ["O", 0.3926, 0.8847, 0.476], ["O", 0.5734, 0.6882, 0.6186], ["O", 0.0802, 0.3658, 0.6843], ["O", 0.6316, 0.6258, 0.482], ["O", 0.8377, 0.5479, 0.8451], ["O", 0.2665, 0.6999, 0.8543], ["O", 0.4157, 0.009, 0.6543], ["O", 0.6653, 0.0847, 0.7921], ["O", 0.4494, 0.0314, 0.8201], ["O", 0.6947, 0.9712, 0.9455], ["O", 0.8923, 0.9166, 0.7056], ["Hf", 0.0617, 0.8409, 0.7306], ["O", 0.4304, 0.1498, 0.7495], ["O", 0.8979, 0.4341, 0.7558], ["O", 0.2768, 0.694, 0.9415], ["O", 0.7333, 0.8738, 0.766], ["O", 0.6784, 0.2486, 0.506], ["O", 0.8863, 0.3066, 0.8564], ["O", 0.3665, 0.6086, 0.7858], ["O", 0.0082, 0.1152, 0.6734], ["O", 0.9446, 0.6931, 0.7266], ["O", 0.7783, 0.5778, 0.939], ["O", 0.5093, 0.2414, 0.5854], ["Zr", 0.44, 0.6377, 0.8462], ["O", 0.4819, 0.2472, 0.9351], ["O", 0.8588, 0.1995, 0.7838], ["Zr", 0.7263, 0.5925, 0.6093], ["O", 0.5024, 0.7995, 0.9602], ["Zr", 0.8269, 0.9301, 0.8992], ["O", 0.2983, 0.2387, 0.6925], ["O", 0.1156, 0.8392, 0.6663], ["O", 0.8701, 0.9959, 0.83], ["O", 0.1586, 0.2463, 0.7701], ["O", 0.3069, 0.2561, 0.5088], ["Zr", 0.1837, 0.5952, 0.9035], ["Hf", 0.1487, 0.7114, 0.6225], ["Hf", 0.4534, 0.5716, 0.6479], ["O", 0.0134, 0.9858, 0.767], ["O", 0.1297, 0.1346, 0.4814], ["O", 0.5877, 0.4701, 0.6245], ["O", 0.3965, 0.359, 0.7795], ["O", 0.057, 0.7807, 0.7964], ["O", 0.2857, 0.5891, 0.6218], ["O", 0.8036, 0.6911, 0.5693], ["O", 0.4926, 0.4204, 0.5003], ["Zr", 0.9433, 0.5238, 0.6975], ["O", 0.7451, 0.7639, 0.889], ["O", 0.1333, 0.4968, 0.7865], ["Zr", 0.2762, 0.0728, 0.8645], ["Zr", 0.6112, 0.6897, 0.9215], ["Zr", 0.3444, 0.999, 0.7591], ["O", 0.2045, 0.4558, 0.9451], ["O", 0.0632, 0.4726, 0.5948], ["O", 0.3721, 0.3704, 0.982]]}, "structure_after_r2scan": {"lattice_angstrom": [[11.361, 0.0, 0.0], [0.0, 11.361, 0.0], [0.0, 0.0, 31.145]], "sites_fractional": [["Ge", 0.0241, 0.0178, 0.4639], ["Ge", 0.2394, 0.2281, 0.4533], ["Ge", 0.976, 0.4774, 0.4557], ["Ge", 0.2842, 0.7665, 0.4613], ["Ge", 0.4846, 0.9949, 0.4519], ["Ge", 0.7647, 0.2693, 0.4545], ["Ge", 0.5367, 0.5142, 0.4549], ["Ge", 0.7336, 0.7302, 0.4564], ["Ge", 0.1271, 0.3763, 0.4126], ["Ge", 0.372, 0.1215, 0.4054], ["Ge", 0.1318, 0.8751, 0.4171], ["Ge", 0.3836, 0.6226, 0.4143], ["Ge", 0.6362, 0.3799, 0.4063], ["Ge", 0.8793, 0.1186, 0.4156], ["Ge", 0.6278, 0.8741, 0.4121], ["Ge", 0.8724, 0.6231, 0.4109], ["Ge", 0.9997, 0.2479, 0.3669], ["Ge", 0.2443, 0.9942, 0.3638], ["Ge", 0.0037, 0.7518, 0.3677], ["Ge", 0.2524, 0.5025, 0.3668], ["Ge", 0.5021, 0.2529, 0.3643], ["Ge", 0.7523, 0.0005, 0.3665], ["Ge", 0.5, 0.7517, 0.3658], ["Ge", 0.7558, 0.504, 0.3617], ["Ge", 0.125, 0.125, 0.3192], ["Ge", 0.375, 0.375, 0.3192], ["Ge", 0.125, 0.625, 0.3192], ["Ge", 0.375, 0.875, 0.3192], ["Ge", 0.625, 0.125, 0.3192], ["Ge", 0.875, 0.375, 0.3192], ["Ge", 0.625, 0.625, 0.3192], ["Ge", 0.875, 0.875, 0.3192], ["Ge", 0.0, 0.0, 0.2736], ["Ge", 0.25, 0.25, 0.2736], ["Ge", 0.0, 0.5, 0.2736], ["Ge", 0.25, 0.75, 0.2736], ["Ge", 0.5, 0.0, 0.2736], ["Ge", 0.75, 0.25, 0.2736], ["Ge", 0.5, 0.5, 0.2736], ["Ge", 0.75, 0.75, 0.2736], ["Ge", 0.125, 0.375, 0.228], ["Ge", 0.375, 0.125, 0.228], ["Ge", 0.125, 0.875, 0.228], ["Ge", 0.375, 0.625, 0.228], ["Ge", 0.625, 0.375, 0.228], ["Ge", 0.875, 0.125, 0.228], ["Ge", 0.625, 0.875, 0.228], ["Ge", 0.875, 0.625, 0.228], ["Ge", 0.0, 0.25, 0.1824], ["Ge", 0.25, 0.0, 0.1824], ["Ge", 0.0, 0.75, 0.1824], ["Ge", 0.25, 0.5, 0.1824], ["Ge", 0.5, 0.25, 0.1824], ["Ge", 0.75, 0.0, 0.1824], ["Ge", 0.5, 0.75, 0.1824], ["Ge", 0.75, 0.5, 0.1824], ["Ge", 0.125, 0.125, 0.1368], ["Ge", 0.375, 0.375, 0.1368], ["Ge", 0.125, 0.625, 0.1368], ["Ge", 0.375, 0.875, 0.1368], ["Ge", 0.625, 0.125, 0.1368], ["Ge", 0.875, 0.375, 0.1368], ["Ge", 0.625, 0.625, 0.1368], ["Ge", 0.875, 0.875, 0.1368], ["Ge", 0.9932, 0.9963, 0.089], ["Ge", 0.2508, 0.2524, 0.0927], ["Ge", 0.9983, 0.503, 0.0895], ["Ge", 0.2441, 0.7486, 0.0901], ["Ge", 0.4952, 0.0061, 0.0926], ["Ge", 0.7487, 0.2523, 0.0877], ["Ge", 0.5013, 0.4974, 0.0882], ["Ge", 0.7557, 0.7494, 0.0914], ["Ge", 0.1198, 0.3669, 0.0468], ["Ge", 0.3768, 0.1352, 0.0464], ["Ge", 0.1148, 0.866, 0.0432], ["Ge", 0.3619, 0.6177, 0.044], ["Ge", 0.6299, 0.3781, 0.0375], ["Ge", 0.8689, 0.1217, 0.041], ["Ge", 0.6252, 0.8801, 0.0514], ["Ge", 0.8853, 0.6371, 0.0414], ["Ge", 0.0232, 0.223, 0.9997], ["Ge", 0.2296, 0.0179, 0.0104], ["Ge", 0.9922, 0.7581, 0.9853], ["Ge", 0.2619, 0.4622, 0.9997], ["Ge", 0.4976, 0.2506, 0.9946], ["Ge", 0.713, 0.0152, 0.9993], ["Ge", 0.5095, 0.7417, 0.0119], ["Ge", 0.7438, 0.538, 0.9949], ["O", 0.0318, 0.6554, 0.9425], ["Hf", 0.4601, 0.3297, 0.7159], ["O", 0.5617, 0.7264, 0.8079], ["O", 0.9846, 0.9657, 0.5136], ["O", 0.4857, 0.5079, 0.711], ["O", 0.7963, 0.1809, 0.6207], ["Hf", 0.1766, 0.4346, 0.6354], ["Zr", 0.5194, 0.2013, 0.8021], ["O", 0.4846, 0.7781, 0.8826], ["O", 0.1009, 0.0979, 0.8522], ["O", 0.2698, 0.7406, 0.5166], ["O", 0.2857, 0.0979, 0.6065], ["O", 0.4842, 0.8704, 0.7536], ["O", 0.2502, 0.3124, 0.5929], ["Zr", 0.9687, 0.4456, 0.822], ["O", 0.2421, 0.9794, 0.7996], ["Hf", 0.2254, 0.9763, 0.65], ["O", 0.6254, 0.2055, 0.8621], ["O", 0.9936, 0.2866, 0.9502], ["O", 0.5461, 0.5574, 0.8913], ["O", 0.2293, 0.0109, 0.5339], ["Hf", 0.893, 0.054, 0.6485], ["Zr", 0.1876, 0.1768, 0.5499], ["O", 0.0281, 0.2459, 0.5514], ["O", 0.4276, 0.0203, 0.9001], ["O", 0.4364, 0.7183, 0.6825], ["O", 0.6221, 0.3065, 0.7535], ["O", 0.6137, 0.6325, 0.9895], ["O", 0.671, 0.9804, 0.866], ["O", 0.4973, 0.0814, 0.4982], ["O", 0.8156, 0.8098, 0.4924], ["O", 0.968, 0.8243, 0.8751], ["O", 0.0754, 0.5808, 0.6642], ["O", 0.0386, 0.7438, 0.5738], ["Hf", 0.5797, 0.0888, 0.9121], ["O", 0.8093, 0.6336, 0.6602], ["Hf", 0.7729, 0.78, 0.7053], ["O", 0.6647, 0.6654, 0.7303], ["O", 0.1931, 0.0015, 0.7155], ["O", 0.1204, 0.1069, 0.985], ["Zr", 0.5107, 0.2514, 0.5175], ["O", 0.8297, 0.1465, 0.7068], ["Zr", 0.9028, 0.836, 0.5512], ["O", 0.7956, 0.3893, 0.6788], ["O", 0.8814, 0.9419, 0.6018], ["O", 0.0145, 0.5158, 0.5081], ["O", 0.2655, 0.8401, 0.6066], ["O", 0.22, 0.2075, 0.9109], ["Zr", 0.4983, 0.6788, 0.7435], ["O", 0.3654, 0.2385, 0.8466], ["O", 0.1116, 0.35, 0.8523], ["O", 0.8815, 0.1057, 0.8988], ["O", 0.0516, 0.5837, 0.8605], ["O", 0.317, 0.4714, 0.8677], ["Zr", 0.5085, 0.8493, 0.6412], ["O", 0.2208, 0.7546, 0.7379], ["O", 0.6059, 0.1251, 0.9815], ["Hf", 0.7927, 0.1557, 0.8429], ["Hf", 0.8404, 0.0267, 0.7578], ["Hf", 0.5994, 0.9087, 0.8059], ["O", 0.483, 0.9124, 0.5826], ["O", 0.8978, 0.8569, 0.9593], ["Hf", 0.0355, 0.2244, 0.8915], ["O", 0.3086, 0.941, 0.9723], ["O", 0.547, 0.2532, 0.6654], ["Zr", 0.1423, 0.1971, 0.7098], ["Zr", 0.3357, 0.3294, 0.9121], ["O", 0.6672, 0.8673, 0.6652], ["Zr", 0.692, 0.3161, 0.6284], ["Hf", 0.2518, 0.3641, 0.8087], ["Zr", 0.3397, 0.8882, 0.5466], ["O", 0.7874, 0.4327, 0.5851], ["O", 0.3587, 0.3972, 0.6586], ["Hf", 0.7899, 0.3022, 0.7362], ["O", 0.8738, 0.3665, 0.4777], ["Zr", 0.3452, 0.8506, 0.9203], ["O", 0.2183, 0.9177, 0.8814], ["Hf", 0.3867, 0.2366, 0.6261], ["Zr", 0.0562, 0.9335, 0.8299], ["Zr", 0.9455, 0.3995, 0.5511], ["Zr", 0.8983, 0.6519, 0.8913], ["Zr", 0.1992, 0.6631, 0.7918], ["O", 0.3948, 0.8805, 0.4755], ["O", 0.5511, 0.6839, 0.6139], ["O", 0.0894, 0.3485, 0.6831], ["O", 0.633, 0.6219, 0.4785], ["O", 0.8423, 0.5429, 0.846], ["O", 0.2711, 0.6943, 0.8524], ["O", 0.3876, 0.9587, 0.6758], ["O", 0.6736, 0.0831, 0.7902], ["O", 0.4582, 0.0301, 0.8152], ["O", 0.7011, 0.9696, 0.9445], ["O", 0.8914, 0.928, 0.7004], ["Hf", 0.068, 0.845, 0.7292], ["O", 0.4484, 0.1467, 0.7451], ["O", 0.9027, 0.439, 0.7553], ["O", 0.2761, 0.6983, 0.9401], ["O", 0.736, 0.8788, 0.7624], ["O", 0.6798, 0.2434, 0.5005], ["O", 0.8971, 0.3026, 0.8564], ["O", 0.3749, 0.6023, 0.7852], ["O", 0.0651, 0.0934, 0.6551], ["O", 0.9402, 0.7014, 0.7238], ["O", 0.7794, 0.5765, 0.9403], ["O", 0.5167, 0.252, 0.5808], ["Zr", 0.4445, 0.6342, 0.8464], ["O", 0.4865, 0.242, 0.9348], ["O", 0.8612, 0.2024, 0.7842], ["Zr", 0.7129, 0.6001, 0.6062], ["O", 0.5015, 0.8003, 0.9598], ["Zr", 0.8326, 0.9267, 0.8982], ["O", 0.3021, 0.205, 0.6868], ["O", 0.1051, 0.8378, 0.6635], ["O", 0.8756, 0.994, 0.8284], ["O", 0.1801, 0.2473, 0.7691], ["O", 0.307, 0.2501, 0.5057], ["Zr", 0.1891, 0.5933, 0.9026], ["Hf", 0.1419, 0.7113, 0.6206], ["Hf", 0.4467, 0.5632, 0.6489], ["O", 0.0129, 0.9863, 0.7661], ["O", 0.1192, 0.1447, 0.4762], ["O", 0.585, 0.4688, 0.6251], ["O", 0.4098, 0.3514, 0.7785], ["O", 0.0656, 0.7812, 0.7947], ["O", 0.2774, 0.5858, 0.6223], ["O", 0.7876, 0.7057, 0.568], ["O", 0.491, 0.417, 0.4955], ["Zr", 0.9292, 0.5388, 0.6961], ["O", 0.7496, 0.7603, 0.8894], ["O", 0.141, 0.4954, 0.7862], ["Zr", 0.2891, 0.0647, 0.8552], ["Zr", 0.6134, 0.6896, 0.9218], ["Zr", 0.3595, 0.9936, 0.7472], ["O", 0.2127, 0.4553, 0.9444], ["O", 0.0518, 0.4639, 0.5933], ["O", 0.3763, 0.3651, 0.9817]]}, "definitions": "The barrier for holes is the channel's valence edge less the insulator's, and that for electrons is the insulator's conduction edge less the channel's. By our own rule, the glass's valence edge passes over one filled level for every 20 anions, which in oxides usually puts it 0.2 to 0.7 eV under the highest, and with nitrogen can put it further. Its conduction edge passes over up to as many empty levels that are spread over fewer than ten atoms.", "run_times": ["r²SCAN and HSE06 on the channel's crystal in our DFT code (8 atoms): 44 s on 16 vCPUs (Intel Xeon).", "melt, quench and vibrations of the glass with PET-MAD, 6 runs (99 atoms): 1,718 to 1,877 s each on 4 vCPUs (AMD EPYC).", "r²SCAN relaxation of the glass in our DFT code, 6 runs (99 atoms): 141 to 843 s each on 16 vCPUs (AMD EPYC, Intel Xeon).", "levels of the glass in our DFT code, once with HSE06 and twice with dielectric-dependent PBE0, 6 runs (99 atoms): 269 to 452 s each on 16 vCPUs (AMD EPYC).", "melt and quench of the insulator on the channel with PET-MAD, 10 runs (224 atoms): 1,155 to 3,379 s each on 16 vCPUs (AMD EPYC).", "r²SCAN relaxation of the stack in our DFT code, 10 runs (224 atoms): 191 to 580 s each on 16 vCPUs (AMD EPYC, Intel Xeon)."]}